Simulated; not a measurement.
{"formula": "Tb3Cu4Si4", "space_group": "Immm", "property": "optical response and colour of a metal", "method": {"name": "r²SCAN", "program": "our DFT code", "known_error": "In our tests on 21 metals, its reflectance near 633 nm missed the measured one by 4 percentage points in the median, but by 19 to 28 in copper, TiN and AuAl₂, and in an earlier test by 38 in VN."}, "notes": ["The spectrum is that of independent particles, without local fields or spin–orbit coupling. The free electrons' damping isn't calculated, but taken as 0.1 eV. The transitions between bands are smeared by 0.1 eV, and their lifetimes, which would smooth peaks and dips, are left out.", "A reflectance is a flat surface's at normal incidence, and the colour is that of its mirror reflection in daylight. They and ε are means over polarisations. The film is free-standing and has that mean ε, and the sunlight is AM1.5G. The sphere is far smaller than the wavelength, and a value for a range is a mean over photon energy. The dip is the lowest clear local minimum from 390 to 750 nm, and its place is only rough.", "r²SCAN puts the filled d bands of Cu too high, so any transitions from them begin too low, in a true metal by some tenths of an eV. The 4f electrons of Tb are held in the core, so every transition from or to them is missing.", "The lowest plasmon is taken as the first energy at which ε₁ rises through zero with an ε₂ under 2, or under 5 if that zero is sharp. The strongest peak of energy loss can lie far higher. Over 8 eV ε₁ often grazes zero, so the plasmon can be many eV wide, and another zero could have counted. Its energy hasn't been tested against measurement.", "The remaining notes are on the crystal's structure and ground state.", "A real form can lie above another if it is made at high pressure or temperature. DFT can also misrank two forms, as r²SCAN puts rutile above anatase, and hcp Co above bcc.", "Tb is calculated as trivalent, with its 4f electrons held in the core, so their moment and levels are left out. Its PAW file is pslibrary's, regenerated with an added f projector that was set by agreement with VASP."], "caution": "The crystal's structure or ground state is in some doubt; see the notes after the results.", "structure": {"cell": {"a": 4.137, "b": 6.521, "c": 13.692}, "sites": [["Tb", "2a", 0, 0, 0], ["Tb", "4j", 0.5, 0, 0.3692], ["Cu", "8l", 0, 0.3105, 0.3317], ["Si", "4h", 0, 0.1841, 0.5], ["Si", "4i", 0, 0, 0.2158]], "relaxed_in": "r²SCAN", "starting_structure": "a measured one from the Crystallography Open Database"}, "values": {"unscreened_plasma_energy_of_free_electrons_eV": 3.15, "least_unscreened_plasma_energy_over_polarisations_eV": 2.43, "polarisation_of_plasmon_and_onset": "along a", "lowest_plasmon_eV": 15.94, "interband_onset_eV": null, "reflectance_percent": {"450 nm": 47, "550 nm": 45, "633 nm": 49, "650 nm": 50}, "permittivity_at_633_nm": {"ε1": 5.2, "ε2": 19}, "dip_in_reflectance": {"wavelength_nm": 550, "reflectance_percent": 45}, "interband_ε2": {"0.5 eV": 35, "0.75 eV": 18, "1 eV": 16, "1.25 eV": 16, "1.5 eV": 19, "2 eV": 18, "3 eV": 17, "5 eV": 10}, "colour_CIELAB": {"L*": 74, "a*": 2, "b*": -1, "C*": 2}, "sunlight_absorbed_by_an_opaque_piece_percent": 51, "daylight_through_a_10_nm_film_percent": 26, "width_of_hyperbolic_range_eV": 0.0, "absorption_of_a_small_sphere_in_water_um2_per_um3": {"400 to 700 nm": 12, "700 to 1350 nm": 4.8}, "mean_interband_ε2_from_800_to_2500_nm": 19}, "ground_state": {"method": "r²SCAN", "program": "our DFT code", "energy_above_hull_meV_per_atom": 13, "magnetic_order_without_4f_moments": "none"}, "notes_on_the_results": {"notes": ["The free electrons' plasma energy is 3.15 eV (3.9 along a, 3.0 along b and 2.4 along c). The plasmon is given for light polarised along a, where the crystal conducts best. That polarisation's ε₁ first rises through zero at 1.00 eV, but with an ε₂ of 18 that is too damped to count as a plasmon. The lowest zero that is sharp, or has little loss, is the plasmon at 15.94 eV.", "Up to 8 eV, the mean ε₂ of the transitions between bands has a local peak of 22 at 1.7 eV. For light polarised along a, the ε₂ of the transitions between bands is already over 1 at 0.3 eV, the lowest energy that is looked at, so no onset is given. A clear window, in which it stays under 1 just above the plasmon, is looked for only where the plasmon lies under 5 eV.", "At 633 nm, depending on the polarisation, it reflects 52% along a, 48% along b and 49% along c, a contrast of 4 points.", "The absorption of a small sphere of it in water has no strong, clear peak between 0.5 and 5 eV, but rises to 52 μm² per μm³ by 5 eV. The sphere's plasmon needs ε₁ near −3.5 and a small ε₂.", "From 0.44 eV to 1.00 eV, ε₁ is negative for one polarisation and positive for another, and that is the widest of several such stretches. But to count as hyperbolic it has to be larger in size than ε₂ in both, and no such range is 0.05 eV wide. Within that stretch it comes nearest at 0.72 eV, where ε is −13 + 25i along a, −7.3 + 22i along b and 11 + 19i along c.", "The remaining notes are on the crystal's structure and ground state.", "Another structure of this formula, one from Alexandria in space group Immm too but with its atoms arranged differently, lies 13 meV per atom below the crystal."]}, "run_times": {"this_property": ["Our DFT code, r²SCAN single point with independent-particle optics (11 atoms, 432 k-points, 71 empty bands): 19 min on 4 vCPUs (AMD EPYC)."]}}